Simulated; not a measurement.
{"formula": "Ba2AgTl3", "space_group": "Cm", "property": "orbital make-up of the electronic states", "method": {"name": "r²SCAN, with Löwdin's projections of the states", "program": "our DFT code", "known_error": "In our tests on 61 crystals, our DFT code and VASP agreed within 0.05 eV on a centre and 1 point on a share nine times in ten, but another choice of orbitals often changes a share by 10 to 60% of itself, and typically moves a centre by 0.1 eV, or by 0.3 for an early metal's d and 0.7 for a metal's p."}, "notes": ["Our DFT code projects the states on free atoms' orbitals, made orthogonal by Löwdin's method, and our own script averages over energy, so counts and shares are approximate.", "A shell's centre is the mean energy of the middle 80% of its filled states, over all its element's atoms, and its marks are the means around their 10% and 90% points. Its count includes its share of the bonds, so a formally empty shell has one too.", "Energies are from the Fermi level, and states are counted down to −12 eV, or −17 for Ba 5p, Tl 6s and Tl 6p. A shell may have gaps between its marks, so its centre is a mean and needn't be a level. Weight in a distant band can pull a mark far out, and the centre too.", "Densities of states are of both spins, and are converged to about 5%, except beside narrow peaks and in dips. Those at the Fermi level are averaged over about 0.1 eV, so beside a steep edge they take in its tail.", "The rest of the states lies in shells that aren't named, such as most elements' outer s, or in no orbital, as between the atoms. Most metals' empty p shells aren't projected on, so their neighbours' counts and shares take in part of that weight.", "The empty d shell of Ba is projected on for the shares, and not for the counts.", "The d shell of Ba is wide enough to take in part of the neighbours' states, so its weight at the Fermi level can be too high.", "These states are calculated without spin–orbit coupling, which would split Ba 5p and Tl 6p."], "values": {"filled_shells": {"Ba 5p": {"electrons_per_atom": 5.9, "centre_eV": -14.27, "lower_mark_eV": -14.4, "upper_mark_eV": -13.9}, "Ag 4d": {"electrons_per_atom": 9.9, "centre_eV": -4.63, "lower_mark_eV": -5.0, "upper_mark_eV": -4.3}, "Tl 6s": {"electrons_per_atom": 1.5, "centre_eV": -6.47, "lower_mark_eV": -8.2, "upper_mark_eV": -3.3}, "Tl 6p": {"electrons_per_atom": 2.4, "centre_eV": -1.85, "lower_mark_eV": -7.6, "upper_mark_eV": -0.3}}, "states_at_the_fermi_level_per_eV_per_atom": 0.6, "mean_states_per_eV_per_atom_in_ranges_from_the_fermi_level": {"−1.5 to 0 eV": 0.61, "−0.3 to 0 eV": 0.48, "0 to 0.3 eV": 0.61, "0 to 1.5 eV": 0.59}, "shares_at_the_fermi_level_percent": {"Tl 6p": 53, "Ba 5d": 36, "Tl 6s": 3, "Ag 4d": 1, "the rest": 7}, "states_at_the_fermi_level_per_eV_per_atom_of_its_element": {"Ba 5d": 0.65, "Ag 4d": 0.046, "Tl 6s": 0.031, "Tl 6p": 0.63}}, "structure": {"cell": {"a": 12.132, "b": 5.199, "c": 8.376, "beta": 131.94}, "sites": [["Ba", "2a", 0, 0, 0], ["Ba", "2a", 0.0817, 0, 0.5823], ["Ag", "2a", 0.3727, 0, 0.569], ["Tl", "2a", 0.3789, 0, 0.1885], ["Tl", "2a", 0.6922, 0, 0.9939], ["Tl", "2a", 0.7189, 0, 0.4069]], "relaxed_in": "r²SCAN", "starting_structure": "a calculated one from the Alexandria database"}, "ground_state": {"method": "r²SCAN", "program": "our DFT code", "energy_above_hull_meV_per_atom": 17, "magnetic_order": "none"}, "notes_on_the_results": {"notes": ["Within 1.5 eV of the Fermi level the density of states, per eV and atom and averaged over about 0.1 eV, is highest (0.96) at −0.80 eV. It stays above half of that from −1.33 to −0.28 eV. Within 1.5 eV of the Fermi level it is lowest (0.29) at +0.60 eV."]}, "run_times": {"this_property": ["Our DFT code, r²SCAN single point with density of states, 2 runs (6 atoms, 8×8×8 k-mesh, 15×15×15 k-mesh for the density of states): 44 s to 2.0 min each on 16 vCPUs.", "Of these, the runs added for the analysis of the shells (methods run: r²SCAN) used 32 vCPU-minutes.", "Of these, the runs added for the analysis of the Fermi level (methods run: r²SCAN) used 12 vCPU-minutes.", "A calculation may also rest on runs that weren't added for it."]}}